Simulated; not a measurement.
{"formula": "Sr3Ag2Sn4", "space_group": "C2/m", "property": "Mössbauer parameters", "of": {"nucleus": "119Sn"}, "method": {"name": "r²SCAN", "program": "dft", "known_error": "In our tests its isomer shifts missed 27 measured ones by 0.12 mm/s on average, and its splittings were typically a quarter off, and too large for tin(II)."}, "notes": ["The parameters are for atoms at rest. Velocities are for the γ ray of 23.87 keV. The splitting has the sign of eQVzz, for the excited level's tabulated quadrupole moment Q of −132 mb (Stone, IAEA, INDC(NDS)-0833, 2021). A site's number counts its element's sites in the structure's order.", "The isomer shift is against CaSnO₃ or SnO₂, from the density at the nucleus by a straight line that is fitted to the measured shifts of 27 sites. How well it ranks similar crystals hasn't been tested.", "Spin–orbit coupling is left out, which can move the gradients at and beside Sn. In our tests it moved some heavy elements' by next to nothing, and Bi's in Bi₂Se₃ by over half.", "Where the asymmetry is near 1, the signs and Vzz's axis say little."], "structure": {"cell": {"a": 11.868, "b": 4.85, "c": 9.406, "beta": 104.13}, "sites": [["Sr", "2a", 0, 0, 0], ["Sr", "4i", 0.3715, 0, 0.3084], ["Ag", "4i", 0.3159, 0, 0.6431], ["Sn", "4i", 0.0888, 0, 0.4139], ["Sn", "4i", 0.2908, 0, 0.9337]], "relaxed_in": "r²SCAN", "starting_structure": "a calculated one from the Alexandria database"}, "values": {"sites": {"Sn1": {"isomer_shift_mm_per_s": 1.97, "quadrupole_splitting_mm_per_s": -1.07, "Vzz_1e21_V_per_m2": 11.3, "asymmetry": 0.95, "Vzz_axis": "at 61° to its shortest bond (to Ag)"}, "Sn2": {"isomer_shift_mm_per_s": 2.11, "quadrupole_splitting_mm_per_s": 1.54, "Vzz_1e21_V_per_m2": -18.2, "asymmetry": 0.39, "Vzz_axis": "at 58° to its shortest bond (to Ag)"}}, "mean_isomer_shift_mm_per_s": 2.04}, "ground_state": {"method": "r²SCAN", "program": "dft", "energy_above_hull_meV_per_atom": 19, "magnetic_order": "none"}, "notes_on_the_results": {"notes": ["By Löwdin's projections, Sn1's valence shell holds 1.42 s and 3.09 p electrons, of which the p orbital along the axis of Vzz holds 0.88 electrons, and the two across it 1.10 each on average; Sn2's valence shell holds 1.39 s and 2.92 p electrons, of which the p orbital along the axis of Vzz holds 1.17 electrons, and the two across it 0.88 each on average. These counts move charge from anions to cations, so they compare only between sites with like neighbours, and to about 0.03 electron. In our tests such counts followed large changes of a gradient, but not always those of about 10%. In a few test crystals an s electron was worth about +3.6 mm/s of shift, and a p electron −0.4."]}, "run_times": {"this_property": ["r²SCAN single point with electric field gradients, 2 runs (9 atoms): 24 s (768 k-points) and 37 s (1,600 k-points) on 16 vCPUs.", "r²SCAN single point (9 atoms, 400 k-points): 16 s on 16 vCPUs (AMD EPYC).", "Together these used 21 vCPU-minutes."]}}